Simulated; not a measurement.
{"material": "amorphous TeO₂", "defect": "interstitial F", "method": "These results are calculated by density functional theory, in the hybrid HSE06 unless a key names another functional. The film is modelled by 6 periodic cells, with no surface, which were chosen from 8 for a low energy and a wide gap. First the learned potential PET-MAD-S 1.6 quenched them from the melt at about 50 K/ps, with springs to keep hot anions from pairing. r²SCAN then aged each by keeping whichever of over 100 local disturbances lowered it, and r²SCAN+rVV10 relaxed it to zero stress. Plain r²SCAN then relaxed its atoms once more. Each site is a random hollow of a cell. The film only relaxes about the defect, and isn't melted or annealed with it, so an impurity that was there during growth may be bonded otherwise. The search can move the defect by a bond or more, and to another place at each charge. Our plane-wave PAW DFT code relaxed each charge at fixed volume and spin, first in r²SCAN (500 eV) from distorted starts and from the neighbouring charges' structures, and then in HSE06 (450 eV) from the best of those, at Γ. Spin–orbit coupling and zero-point motion are left out. Charged cells have Kumagai and Oba's correction, and vertical levels that of Gake et al., both in our own code, with the film's dielectric constants from perturbation theory in r²SCAN, at Γ in one to three of its cells.", "known_error": "In our tests, mostly on vacancies, H and main-group guests in oxides and nitrides, a site's thermodynamic level in HSE06 moved by 0.05 eV in VASP at the same structures (root mean square), by 0.2 in a cell four times as large, and by 0.2 with 60% more starts, which moved a mean of six sites by 0.1. Most hardly moved, and a few by 1 eV or more. Those starts moved HSE06's vertical levels by 0.4 eV, and formation energies in both HSE06 and r²SCAN by 0.2, apart from two sites in Si₃N₄. Where we compared them, HSE06's gaps of such cells lay from about 1.5 eV under measured ones (SiO₂ and AlN) to about 1 over (Nb₂O₅), so whether a level near an edge is in a real film's gap isn't settled.", "check_against_measurements": "In HSE06, eleven vertical levels in amorphous oxides were 0.9 eV from measured absorption, photoemission and detrapping energies (root mean square), which misses our bar of 0.6, though an absorption also has the attraction that these leave out. The error in a change was 1.2 eV, against 2.1 for predicting none. HSE06's thermodynamic levels in two silicate glasses failed against redox potentials in melts: under 80% of pairs were in order, and changes were worse than predicting none. A melt compensates each charge and these cells don't, and the errors follow the defect's charge, by about 1 eV for each unit.", "definitions": "A level is the Fermi level at which two relaxed charges are equal in energy, whatever barrier lies between them. A vertical level keeps the atoms of its first charge, and has no attraction between electron and hole. Each method's edges are its own highest filled and lowest empty levels of the same cell with nothing added. They can be tail states, and they and the film's own traps can lie on the miscoordinated atoms that a fast quench leaves. U is the level at which a charge gains an electron less that at which it loses one. It is given only at sites where every carrier is on or beside the defect, so its mean needn't be the difference of the mean levels. A carrier counts as spread if under about half of it lies in a sphere of 15 atoms' volume. So small a cell can't hold a shallow, hydrogen-like state. A state with no unpaired electron is spin-restricted. Each method has its own state of each charge, which is the lowest that it found, except that one with a spread carrier has to be 0.7 eV lower to count, and one with a carrier trapped elsewhere 0.5 eV. Charges that weren't tried can be lower, as the film itself can trap further carriers. A bond is any contact within 0.45 Å of the covalent radii's sum that no third atom bridges at over 80°. Formation energies have the Fermi level at the method's own valence edge, and exchange atoms with F₂ molecules. They leave out what the glass itself gained, where undoing the defect shows a gain.", "charges_tried": ["0", "−1"], "sites": 6, "levels": [{"charges": "0/−1", "above_valence_edge_in_hse06_ev": {"mean": 0.79, "standard_deviation": 0.12, "sites": 6}, "below_conduction_edge_in_hse06_ev": {"mean": 3.14, "standard_deviation": 0.16, "sites": 6}, "above_valence_edge_by_site_in_hse06_ev": [0.66, 0.81, 0.75, 0.67, 0.98, 0.85], "above_valence_edge_where_all_carriers_are_on_or_beside_the_defect_in_hse06_ev": {"mean": 0.82, "standard_deviation": 0.13, "sites": 4}, "above_valence_edge_in_r2scan_ev": {"mean": 0.37, "standard_deviation": 0.11, "sites": 6}, "notes_on_hse06": ["At 3 of the 6 sites the spin changes on the atoms beside the F, and hardly on the F itself.", "At 2 of the 6 sites a carrier lies mainly on the film's atoms beyond the defect's first neighbours at charge 0, in a trap that the film has anyway or that the defect made."]}], "vertical_levels": [{"from_charge": "0", "to_charge": "−1", "above_valence_edge_in_hse06_ev": {"mean": 2.32, "standard_deviation": 0.29, "sites": 4}, "below_conduction_edge_in_hse06_ev": {"mean": 1.6, "standard_deviation": 0.33, "sites": 4}, "above_valence_edge_by_site_in_hse06_ev": [2.08, 2.09, null, null, 2.66, 2.47], "notes_on_hse06": ["At 2 of the 6 sites there is no value, as a carrier lay away from the defect, the orbital nearest the gap wasn't the defect's, the changed state wasn't found on it, or a calculation failed. The mean leaves such sites out."]}], "states_in_hse06": [{"charge": "0", "sites_by_where_its_carriers_lie": {"on or beside the defect": 4, "some trapped elsewhere in the film": 2}, "sites_where_it_is_the_lowest_of_the_charges_tried_somewhere_in_the_gap": 6, "sites_by_unpaired_electrons": {"1": 6}, "sites_by_element_with_most_spin": {"Te": 6}, "the_guests_spin_and_bonds_are_of": "the 4 of these sites with no carrier elsewhere", "spin_on_the_added_F_where_the_state_has_unpaired_electrons": {"mean": 0.12, "standard_deviation": 0.05, "sites": 4}, "bonds_of_the_added_F": {"Te": {"mean_number": 1.0, "mean_length_angstrom": 1.98}}, "formation_energy_in_hse06_ev": {"mean": -1.18, "standard_deviation": 0.4, "sites": 6}, "formation_energy_in_r2scan_ev": {"mean": -1.45, "standard_deviation": 0.37, "sites": 6}}, {"charge": "−1", "sites_where_it_is_the_lowest_of_the_charges_tried_somewhere_in_the_gap": 6, "sites_by_unpaired_electrons": {"0": 6}, "bonds_of_the_added_F": {"Te": {"mean_number": 1.2, "mean_length_angstrom": 2.08}}, "formation_energy_in_hse06_ev": {"mean": -0.39, "standard_deviation": 0.34, "sites": 6}, "formation_energy_in_r2scan_ev": {"mean": -1.08, "standard_deviation": 0.33, "sites": 6}}], "film": {"cells": 6, "atoms_in_a_cell": {"O": 68, "Te": 34}, "atoms_of_all_its_cells_by_number_of_bonds_in_r2scan": {"O": {"1": 22, "2": 363, "3": 23}, "Te": {"3": 36, "4": 129, "5": 39}}, "density_in_r2scan_rvv10_g_per_cm3": 5.56, "static_dielectric_constant_in_r2scan": 26.13, "electronic_dielectric_constant_in_r2scan": 4.64, "gap_in_hse06_ev": 3.92, "gap_in_r2scan_ev": 3.1, "cells_found_to_trap_one_hole_stably_with_nothing_added_in_hse06": "6 of 6", "level_of_that_hole_above_valence_edge_in_hse06_ev": {"mean": 0.71, "standard_deviation": 0.07, "sites": 6}, "cells_found_to_trap_one_electron_stably_with_nothing_added_in_hse06": "6 of 6", "level_of_that_electron_above_valence_edge_in_hse06_ev": {"mean": 3.03, "standard_deviation": 0.13, "sites": 6}}, "run_times": ["a batch of r²SCAN relaxations in our DFT code, 65 runs (102 to 103 atoms): 14 to 1,101 s each on 16 vCPUs (AMD EPYC).", "a batch of HSE06 relaxations in our DFT code, 26 runs (2 to 103 atoms): 12 to 729 s each on 16 vCPUs (AMD EPYC).", "a batch of HSE06 single points in our DFT code, 4 runs (103 atoms): 45 to 58 s each on 16 vCPUs (AMD EPYC)."]}